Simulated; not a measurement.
{"series": "Ions by the loss of F from MMeF2, in the gas", "what_changes": "the central atom, M", "about": "These values are gathered from the members' own records, and the series may have further members that aren't given here. A pair of members is compared in the methods that have both. The methods disagree on it if two put it in opposite orders, each by more than any stated margin, and it's otherwise too close to tell if one is within that margin. Signs are counted likewise. A percentage is null where the mean size is within the margin. Agreement between methods doesn't show that they're right.", "quantities": [{"quantity": "the threshold at 0 K of dissociative attachment, with the electron on what is lost, in eV", "methods_and_checks": ["A threshold is the least energy that an electron has to bring for the parts at rest, with no barrier or resonance calculated, and a negative one means that the step gives out energy. Single points in PySCF, in a triple-zeta basis with diffuse functions (quadruple zeta for CCSD(T)), on ωB97X-D3(BJ) structures, with a shared spin–orbit shift and, unless the value is vertical, zero-point energy. A member may never have been made. Each ion has the lowest form that any start reached. Other isomers weren't searched for, and may lie lower. Thresholds of attachment aren't checked against measurements."], "members": [{"member": "e⁻ + TiMeF2 → TiMeF + F⁻", "ωB97M-V": 3.07, "PBE0-D3(BJ)": 3.09, "r²SCAN-D4": 3.24, "B2GP-PLYP-D3(BJ)": 3.1, "CCSD(T)": 3.26}, {"member": "e⁻ + ZrMeF2 → ZrMeF + F⁻", "note": "The singlet of ZrMeF lies too close to its triplet to be sure of its spin.", "ωB97M-V": 3.64, "PBE0-D3(BJ)": 3.57, "r²SCAN-D4": 3.63, "B2GP-PLYP-D3(BJ)": 3.63, "CCSD(T)": 3.69}, {"member": "e⁻ + HfMeF2 → HfMeF + F⁻", "ωB97M-V": 3.41, "PBE0-D3(BJ)": 3.64, "r²SCAN-D4": 3.73, "B2GP-PLYP-D3(BJ)": 3.47, "CCSD(T)": 3.34}, {"member": "e⁻ + MoMeF2 → MoMeF + F⁻", "ωB97M-V": 2.13, "PBE0-D3(BJ)": 2.1, "r²SCAN-D4": 2.16, "B2GP-PLYP-D3(BJ)": 2.09, "CCSD(T)": 2.1}, {"member": "e⁻ + RuMeF2 → RuMeF + F⁻", "ωB97M-V": 1.34, "PBE0-D3(BJ)": 1.42, "r²SCAN-D4": 1.66, "B2GP-PLYP-D3(BJ)": 1.32, "CCSD(T)": 1.34}, {"member": "e⁻ + RhMeF2 → RhMeF + F⁻", "ωB97M-V": 0.61, "PBE0-D3(BJ)": 0.8, "r²SCAN-D4": 1.14, "B2GP-PLYP-D3(BJ)": 0.62, "CCSD(T)": 0.79}, {"member": "e⁻ + IrMeF2 → IrMeF + F⁻", "note": "IrMeF has 1 further Ir–H contact at a bonding distance (1.93 Å). The quartet of IrMeF lies too close to its doublet to be sure of its spin.", "ωB97M-V": 1.18, "PBE0-D3(BJ)": 1.3, "r²SCAN-D4": 1.5, "B2GP-PLYP-D3(BJ)": 1.14, "CCSD(T)": 1.17}, {"member": "e⁻ + BMeF2 → BMeF + F⁻", "ωB97M-V": 4.1, "PBE0-D3(BJ)": 3.99, "r²SCAN-D4": 3.94, "B2GP-PLYP-D3(BJ)": 3.99, "CCSD(T)": 4.06}, {"member": "e⁻ + AlMeF2 → AlMeF + F⁻", "ωB97M-V": 3.5, "PBE0-D3(BJ)": 3.32, "r²SCAN-D4": 3.38, "B2GP-PLYP-D3(BJ)": 3.42, "CCSD(T)": 3.52}, {"member": "e⁻ + GaMeF2 → GaMeF + F⁻", "ωB97M-V": 2.12, "PBE0-D3(BJ)": 2.1, "r²SCAN-D4": 2.12, "B2GP-PLYP-D3(BJ)": 2.15, "CCSD(T)": 2.24}, {"member": "e⁻ + InMeF2 → InMeF + F⁻", "ωB97M-V": 1.46, "PBE0-D3(BJ)": 1.39, "r²SCAN-D4": 1.41, "B2GP-PLYP-D3(BJ)": 1.36, "CCSD(T)": 1.48}, {"member": "e⁻ + SiMeF2 → SiMeF + F⁻", "ωB97M-V": 1.68, "PBE0-D3(BJ)": 1.99, "r²SCAN-D4": 2.18, "B2GP-PLYP-D3(BJ)": 1.86, "CCSD(T)": 1.83}, {"member": "e⁻ + GeMeF2 → GeMeF + F⁻", "ωB97M-V": 0.46, "PBE0-D3(BJ)": 0.63, "r²SCAN-D4": 0.78, "B2GP-PLYP-D3(BJ)": 0.52, "CCSD(T)": 0.52}, {"member": "e⁻ + SnMeF2 → SnMeF + F⁻", "ωB97M-V": 0.22, "PBE0-D3(BJ)": 0.32, "r²SCAN-D4": 0.49, "B2GP-PLYP-D3(BJ)": 0.15, "CCSD(T)": 0.21}], "agreement": {"margin": 0.05, "all methods": {"on_each_member's_sign": {"agree": 14, "disagree": 0}, "on_each_pair's_order": {"agree": 84, "disagree": 5, "too_close_to_tell": 2}}, "PBE0-D3(BJ) against ωB97M-V": {"on_each_member's_sign": {"agree": 14, "disagree": 0}, "on_each_pair's_order": {"agree": 87, "disagree": 2, "too_close_to_tell": 2}, "mean_difference": 0.0529, "mean_absolute_difference_as_percent_of_the_mean_size": 5.9, "mean_absolute_difference_in_changes_between_members_as_percent_of_their_mean_size": 11.1}, "r²SCAN-D4 against ωB97M-V": {"on_each_member's_sign": {"agree": 14, "disagree": 0}, "on_each_pair's_order": {"agree": 84, "disagree": 5, "too_close_to_tell": 2}, "mean_difference": 0.174, "mean_absolute_difference_as_percent_of_the_mean_size": 10.8, "mean_absolute_difference_in_changes_between_members_as_percent_of_their_mean_size": 17.4}, "B2GP-PLYP-D3(BJ) against ωB97M-V": {"on_each_member's_sign": {"agree": 14, "disagree": 0}, "on_each_pair's_order": {"agree": 88, "disagree": 0, "too_close_to_tell": 3}, "mean_difference": -0.00714, "mean_absolute_difference_as_percent_of_the_mean_size": 2.9, "mean_absolute_difference_in_changes_between_members_as_percent_of_their_mean_size": 5.8}, "CCSD(T) against ωB97M-V": {"on_each_member's_sign": {"agree": 14, "disagree": 0}, "on_each_pair's_order": {"agree": 90, "disagree": 0, "too_close_to_tell": 1}, "mean_difference": 0.045, "mean_absolute_difference_as_percent_of_the_mean_size": 3.3, "mean_absolute_difference_in_changes_between_members_as_percent_of_their_mean_size": 6.4}}}, {"quantity": "the threshold at 0 K of dissociative ionisation, in eV", "methods_and_checks": ["A threshold is the least energy that an electron has to bring for the parts at rest, with no barrier or resonance calculated, and a negative one means that the step gives out energy. Single points in PySCF, in a triple-zeta basis with diffuse functions (quadruple zeta for CCSD(T)), on ωB97X-D3(BJ) structures, with a shared spin–orbit shift and, unless the value is vertical, zero-point energy. A member may never have been made. Each ion has the lowest form that any start reached. Other isomers weren't searched for, and may lie lower. The check that follows covers only the members that are marked as within it. On 16 measured thresholds of dissociative ionisation (of halomethanes, three hydrides and three carbonyls), ωB97M-V is off by a mean of 0.25 eV (2.1%), which passes the limit of 3% that was set beforehand, as do its trends."], "members": [{"member": "e⁻ + TiMeF2 → TiMeF⁺ + F + 2 e⁻", "ωB97M-V": 13.59, "PBE0-D3(BJ)": 13.52, "r²SCAN-D4": 13.73, "B2GP-PLYP-D3(BJ)": 13.69, "CCSD(T)": 13.86}, {"member": "e⁻ + ZrMeF2 → ZrMeF⁺ + F + 2 e⁻", "ωB97M-V": 13.56, "PBE0-D3(BJ)": 13.45, "r²SCAN-D4": 13.57, "B2GP-PLYP-D3(BJ)": 13.59, "CCSD(T)": 13.67}, {"member": "e⁻ + HfMeF2 → HfMeF⁺ + F + 2 e⁻", "ωB97M-V": 13.74, "PBE0-D3(BJ)": 13.6, "r²SCAN-D4": 13.78, "B2GP-PLYP-D3(BJ)": 13.73, "CCSD(T)": 13.81}, {"member": "e⁻ + MoMeF2 → MoMeF⁺ + F + 2 e⁻", "ωB97M-V": 13.39, "PBE0-D3(BJ)": 13.35, "r²SCAN-D4": 13.59, "B2GP-PLYP-D3(BJ)": 13.46, "CCSD(T)": 13.55}, {"member": "e⁻ + RuMeF2 → RuMeF⁺ + F + 2 e⁻", "ωB97M-V": 13.09, "PBE0-D3(BJ)": 13.03, "r²SCAN-D4": 13.2, "B2GP-PLYP-D3(BJ)": 13.17, "CCSD(T)": 13.22}, {"member": "e⁻ + RhMeF2 → RhMeF⁺ + F + 2 e⁻", "ωB97M-V": 12.89, "PBE0-D3(BJ)": 12.84, "r²SCAN-D4": 13.1, "B2GP-PLYP-D3(BJ)": 12.97, "CCSD(T)": 13.02}, {"member": "e⁻ + IrMeF2 → IrMeF⁺ (rearranged) + F + 2 e⁻", "note": "IrMeF⁺ has 1 stretched or broken C–H bond (2.25 Å) and 1 new Ir–H contact at a bonding distance (1.80 Å). So this value isn't comparable with an intact ion's.", "ωB97M-V": 13.22, "PBE0-D3(BJ)": 13.11, "r²SCAN-D4": 13.12, "B2GP-PLYP-D3(BJ)": 12.82, "CCSD(T)": 12.93}, {"member": "e⁻ + BMeF2 → BMeF⁺ + F + 2 e⁻", "ωB97M-V": 14.21, "PBE0-D3(BJ)": 14.2, "r²SCAN-D4": 14.27, "B2GP-PLYP-D3(BJ)": 14.24, "CCSD(T)": 14.32}, {"member": "e⁻ + GaMeF2 → GaMeF⁺ + F + 2 e⁻", "ωB97M-V": 12.72, "PBE0-D3(BJ)": 12.62, "r²SCAN-D4": 12.81, "B2GP-PLYP-D3(BJ)": 12.75, "CCSD(T)": 12.89}, {"member": "e⁻ + InMeF2 → InMeF⁺ + F + 2 e⁻", "ωB97M-V": 11.95, "PBE0-D3(BJ)": 11.79, "r²SCAN-D4": 11.96, "B2GP-PLYP-D3(BJ)": 11.9, "CCSD(T)": 12.02}, {"member": "e⁻ + SiMeF2 → SiMeF⁺ + F + 2 e⁻", "ωB97M-V": 13.81, "PBE0-D3(BJ)": 13.85, "r²SCAN-D4": 13.99, "B2GP-PLYP-D3(BJ)": 13.91, "CCSD(T)": 14.03}, {"member": "e⁻ + GeMeF2 → GeMeF⁺ + F + 2 e⁻", "ωB97M-V": 12.82, "PBE0-D3(BJ)": 12.78, "r²SCAN-D4": 12.94, "B2GP-PLYP-D3(BJ)": 12.86, "CCSD(T)": 12.97}, {"member": "e⁻ + SnMeF2 → SnMeF⁺ + F + 2 e⁻", "ωB97M-V": 12.23, "PBE0-D3(BJ)": 12.11, "r²SCAN-D4": 12.27, "B2GP-PLYP-D3(BJ)": 12.14, "CCSD(T)": 12.28}], "agreement": {"margin": 0.05, "all methods": {"on_each_member's_sign": {"agree": 13, "disagree": 0}, "on_each_pair's_order": {"agree": 70, "disagree": 2, "too_close_to_tell": 6}}, "PBE0-D3(BJ) against ωB97M-V": {"on_each_member's_sign": {"agree": 13, "disagree": 0}, "on_each_pair's_order": {"agree": 77, "disagree": 0, "too_close_to_tell": 1}, "mean_difference": -0.0746, "mean_absolute_difference_as_percent_of_the_mean_size": 0.6, "mean_absolute_difference_in_changes_between_members_as_percent_of_their_mean_size": 8.6}, "r²SCAN-D4 against ωB97M-V": {"on_each_member's_sign": {"agree": 13, "disagree": 0}, "on_each_pair's_order": {"agree": 73, "disagree": 1, "too_close_to_tell": 4}, "mean_difference": 0.0854, "mean_absolute_difference_as_percent_of_the_mean_size": 0.8, "mean_absolute_difference_in_changes_between_members_as_percent_of_their_mean_size": 13.6}, "B2GP-PLYP-D3(BJ) against ωB97M-V": {"on_each_member's_sign": {"agree": 13, "disagree": 0}, "on_each_pair's_order": {"agree": 73, "disagree": 2, "too_close_to_tell": 3}, "mean_difference": 0.000769, "mean_absolute_difference_as_percent_of_the_mean_size": 0.6, "mean_absolute_difference_in_changes_between_members_as_percent_of_their_mean_size": 16.4}, "CCSD(T) against ωB97M-V": {"on_each_member's_sign": {"agree": 13, "disagree": 0}, "on_each_pair's_order": {"agree": 71, "disagree": 2, "too_close_to_tell": 5}, "mean_difference": 0.104, "mean_absolute_difference_as_percent_of_the_mean_size": 1.1, "mean_absolute_difference_in_changes_between_members_as_percent_of_their_mean_size": 16.9}}}, {"quantity": "the threshold at 0 K of dissociative attachment, with the electron on what remains, in eV", "methods_and_checks": ["A threshold is the least energy that an electron has to bring for the parts at rest, with no barrier or resonance calculated, and a negative one means that the step gives out energy. Single points in PySCF, in a triple-zeta basis with diffuse functions (quadruple zeta for CCSD(T)), on ωB97X-D3(BJ) structures, with a shared spin–orbit shift and, unless the value is vertical, zero-point energy. A member may never have been made. Each ion has the lowest form that any start reached. Other isomers weren't searched for, and may lie lower. Thresholds of attachment aren't checked against measurements."], "members": [{"member": "e⁻ + TiMeF2 → TiMeF⁻ + F", "note": "In the reference determinant of CCSD(T), TiMeF⁻ is a mixture of spins (⟨S²⟩ is 1.22, against 0.75 for a pure doublet), which makes CCSD(T) and B2GP-PLYP-D3(BJ) less sure.", "ωB97M-V": 5.68, "PBE0-D3(BJ)": 5.68, "r²SCAN-D4": 5.91, "B2GP-PLYP-D3(BJ)": 5.87, "CCSD(T)": 5.79}, {"member": "e⁻ + ZrMeF2 → ZrMeF⁻ + F", "note": "In the reference determinant of B2GP-PLYP-D3(BJ), ZrMeF⁻ is a mixture of spins (⟨S²⟩ is 1.04, against 0.75 for a pure doublet), which makes B2GP-PLYP-D3(BJ) less sure.", "ωB97M-V": 6.09, "PBE0-D3(BJ)": 6.06, "r²SCAN-D4": 6.18, "B2GP-PLYP-D3(BJ)": 6.18, "CCSD(T)": 6.0}, {"member": "e⁻ + HfMeF2 → HfMeF⁻ + F", "ωB97M-V": 6.23, "PBE0-D3(BJ)": 6.2, "r²SCAN-D4": 6.43, "B2GP-PLYP-D3(BJ)": 6.28, "CCSD(T)": 6.16}, {"member": "e⁻ + MoMeF2 → MoMeF⁻ + F", "note": "The quartet of MoMeF⁻ lies too close to its sextet to be sure of its spin.", "ωB97M-V": 4.53, "PBE0-D3(BJ)": 4.36, "r²SCAN-D4": 4.57, "B2GP-PLYP-D3(BJ)": 4.49, "CCSD(T)": 4.37}, {"member": "e⁻ + RuMeF2 → RuMeF⁻ + F", "note": "RuMeF⁻ keeps 1 imaginary mode, of up to 73i cm⁻¹, which pushing the atoms that way didn't remove.", "ωB97M-V": 2.82, "PBE0-D3(BJ)": 3.0, "r²SCAN-D4": 3.28, "B2GP-PLYP-D3(BJ)": 2.84, "CCSD(T)": 2.84}, {"member": "e⁻ + RhMeF2 → RhMeF⁻ + F", "ωB97M-V": 1.93, "PBE0-D3(BJ)": 2.07, "r²SCAN-D4": 2.45, "B2GP-PLYP-D3(BJ)": 1.89, "CCSD(T)": 1.98}, {"member": "e⁻ + IrMeF2 → IrMeF⁻ (rearranged) + F", "note": "IrMeF⁻ has 1 stretched or broken C–H bond (2.21 Å). So this value isn't comparable with an intact ion's. The methods disagree on the spin of IrMeF⁻: the triplet is lower in ωB97M-V, by up to 0.08 eV. The relaxed IrMeF⁻ is taken as the singlet in every method. ωB97M-V is 0.46 eV from CCSD(T) for this value, so the main value is unsure.", "ωB97M-V": 2.45, "PBE0-D3(BJ)": 2.39, "r²SCAN-D4": 2.49, "B2GP-PLYP-D3(BJ)": 1.97, "CCSD(T)": 1.99}, {"member": "e⁻ + BMeF2 → BMeF⁻ + F", "ωB97M-V": 7.03, "PBE0-D3(BJ)": 7.01, "r²SCAN-D4": 7.09, "B2GP-PLYP-D3(BJ)": 7.1, "CCSD(T)": 6.99}, {"member": "e⁻ + GaMeF2 → GaMeF⁻ + F", "ωB97M-V": 3.8, "PBE0-D3(BJ)": 3.78, "r²SCAN-D4": 3.9, "B2GP-PLYP-D3(BJ)": 3.91, "CCSD(T)": 3.91}, {"member": "e⁻ + InMeF2 → InMeF⁻ + F", "ωB97M-V": 2.88, "PBE0-D3(BJ)": 2.8, "r²SCAN-D4": 2.91, "B2GP-PLYP-D3(BJ)": 2.82, "CCSD(T)": 2.86}, {"member": "e⁻ + SiMeF2 → SiMeF⁻ + F", "ωB97M-V": 4.75, "PBE0-D3(BJ)": 4.7, "r²SCAN-D4": 4.88, "B2GP-PLYP-D3(BJ)": 4.87, "CCSD(T)": 4.81}, {"member": "e⁻ + GeMeF2 → GeMeF⁻ + F", "ωB97M-V": 3.21, "PBE0-D3(BJ)": 3.16, "r²SCAN-D4": 3.29, "B2GP-PLYP-D3(BJ)": 3.27, "CCSD(T)": 3.24}, {"member": "e⁻ + SnMeF2 → SnMeF⁻ + F", "ωB97M-V": 2.67, "PBE0-D3(BJ)": 2.6, "r²SCAN-D4": 2.76, "B2GP-PLYP-D3(BJ)": 2.63, "CCSD(T)": 2.65}], "agreement": {"margin": 0.05, "all methods": {"on_each_member's_sign": {"agree": 13, "disagree": 0}, "on_each_pair's_order": {"agree": 75, "disagree": 1, "too_close_to_tell": 2}}, "PBE0-D3(BJ) against ωB97M-V": {"on_each_member's_sign": {"agree": 13, "disagree": 0}, "on_each_pair's_order": {"agree": 77, "disagree": 1}, "mean_difference": -0.02, "mean_absolute_difference_as_percent_of_the_mean_size": 1.7, "mean_absolute_difference_in_changes_between_members_as_percent_of_their_mean_size": 4.8}, "r²SCAN-D4 against ωB97M-V": {"on_each_member's_sign": {"agree": 13, "disagree": 0}, "on_each_pair's_order": {"agree": 75, "disagree": 1, "too_close_to_tell": 2}, "mean_difference": 0.159, "mean_absolute_difference_as_percent_of_the_mean_size": 3.8, "mean_absolute_difference_in_changes_between_members_as_percent_of_their_mean_size": 8.2}, "B2GP-PLYP-D3(BJ) against ωB97M-V": {"on_each_member's_sign": {"agree": 13, "disagree": 0}, "on_each_pair's_order": {"agree": 77, "disagree": 0, "too_close_to_tell": 1}, "mean_difference": 0.00385, "mean_absolute_difference_as_percent_of_the_mean_size": 2.5, "mean_absolute_difference_in_changes_between_members_as_percent_of_their_mean_size": 8.0}, "CCSD(T) against ωB97M-V": {"on_each_member's_sign": {"agree": 13, "disagree": 0}, "on_each_pair's_order": {"agree": 76, "disagree": 0, "too_close_to_tell": 2}, "mean_difference": -0.0369, "mean_absolute_difference_as_percent_of_the_mean_size": 2.3, "mean_absolute_difference_in_changes_between_members_as_percent_of_their_mean_size": 7.7}}}]}